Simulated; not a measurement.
{"material": "amorphous Al₀.₇P₀.₃O₁.₈ on InAs", "family": "amorphous insulators on silicon, germanium and other cubic channels", "design": {"channel": "InAs", "host": "Al", "guest": "P", "share": 0.3, "nitrogen": 0}, "what": "one periodic stack of amorphous Al₀.₇P₀.₃O₁.₈ and InAs(001), with two interfaces", "formula": "Al45In48As40O127P19", "method": "A stack is periodic, with two abrupt interfaces on InAs(001), and has no native oxide, interlayer, hydrogen or fixed charge. Both of the channel's faces end in In. The insulator has just enough extra anions to take the electrons of the faces' cut bonds. The insulator was melted and quenched between the faces by the learned potential PET-MAD, with every mass set to 25 u, under restraints that keep the channel whole, its back bonds free of anions, the anions apart and the film unpolarised. Then r²SCAN relaxed it for up to about eight steps at one k-point, with the channel's inner planes held, and lined up the two sides by the potentials at their atoms. The insulator's edges are medians over 6 cells of the glass alone, which PET-MAD quenched and r²SCAN relaxed. They are from PBE0 with 1/ε∞ of exact exchange, in one snapshot of PET-MAD's zero-point and 300 K vibrations. The channel's edges are HSE06's at r²SCAN's lattice, with the valence edge raised as spin–orbit coupling raises r²SCAN's. The code is our DFT code, but for the channel's lattice and spin–orbit shift and the glass's ε∞, which are VASP's.", "check_against_measurements": {"summary": "This method failed its check, against internal photoemission from one group on 12 channels and photoemission from seven groups on silicon. Between channels, a change in the insulator's conduction edge over the channel's valence edge was 0.68 eV off (root mean square), where 0.5 was allowed and predicting no change gives 0.70. A change of insulator was 0.69 eV off for electrons, against 0.64, and 0.87 for holes, against 0.92. Without silica, both were about twice as far off as predicting no change. Against internal photoemission, the conduction edges of insulators other than silica lay 0.5 eV too low on silicon, on average, and 0.5 eV too high on germanium. Barriers for holes were 0.7 eV too high on average, and Al₂O₃'s and HfO₂'s on silicon 0.9 to 2.3 eV too high. Nine of the alloy channels weren't compared, SiGe among them. The channel's gap, which the barrier for electrons subtracts, is unchecked, as are the density, the permittivity and the bonds.", "properties": {}}, "caveats": ["The potential feels no long-range field, and it sets where the ions near the interface end up, and so the interface's dipole. Melting eight pairs again in r²SCAN moved their mean barriers by up to 0.7 eV, and the standard errors leave that out.", "A stack has a gap if r²SCAN gives it over 0.3 eV at its one k-point. The others are averaged in, and the mean is unsound if they are the majority.", "By our own rule, a cell is partly crystallised if its cations' strongest Bragg peak is over half a perfect crystal's. Glassy ones have 0.15 to 0.4 of it, and some lie between.", "The hybrid's gaps of these glasses can miss those of real films by about 2 eV either way. Silica's is 9.9 eV against a measured 8.9 (Afanas'ev and Stesmans, 2000)."], "against_photoemission": "This very pair wasn't compared. In the check's Al₂O₃ on InAs, the insulator's conduction edge over the channel's valence edge is 0.26 eV above one group's measured value, and the barrier for holes is 0.80 eV above what follows from that group's gap of the insulator. This design may miss by another amount.", "this_stack": {"electron_barrier_ev": 4.656, "hole_barrier_ev": 3.701, "r2scan_gap_at_one_k_point_ev": 1.215}, "mean_of_all_stacks": {"electron_barrier_ev": 4.582, "hole_barrier_ev": 3.776, "percent_with_a_gap": 80.0}, "partly_crystallised": false, "strongest_bragg_peak_of_the_cations": 0.156, "mean_atom_of_the_channel_faces": {"bonds_to_insulator_anions": 2.562, "bonds_to_insulator_cations": 0.5, "bonds_along_the_face": 0.0, "share_with_under_four_bonds": 0.0}, "largest_force_left_ev_angstrom": 0.124, "quench_ps": 13.8, "structure_from_learned_potential": {"lattice_angstrom": [[12.219, 0.0, 0.0], [0.0, 12.219, 0.0], [0.0, 0.0, 34.496]], "sites_fractional": [["In", 0.0071, 0.0395, 0.4297], ["In", 0.2963, 0.2466, 0.4417], ["In", 0.0194, 0.4568, 0.4406], ["In", 0.2521, 0.715, 0.4468], ["In", 0.5131, 0.0128, 0.4399], ["In", 0.7037, 0.2722, 0.4483], ["In", 0.4688, 0.5282, 0.4445], ["In", 0.7294, 0.7276, 0.4419], ["As", 0.1449, 0.3546, 0.393], ["As", 0.3872, 0.1175, 0.392], ["As", 0.1272, 0.875, 0.4026], ["As", 0.3694, 0.6375, 0.3898], ["As", 0.6075, 0.3991, 0.3997], ["As", 0.8543, 0.1516, 0.3979], ["As", 0.6355, 0.8778, 0.3995], ["As", 0.8869, 0.6139, 0.4054], ["In", 0.9986, 0.2502, 0.3525], ["In", 0.2449, 0.9945, 0.354], ["In", 0.0027, 0.7522, 0.3566], ["In", 0.2467, 0.4978, 0.3516], ["In", 0.5071, 0.2571, 0.353], ["In", 0.7579, 0.0067, 0.3535], ["In", 0.5078, 0.7603, 0.3524], ["In", 0.7541, 0.5029, 0.3558], ["As", 0.125, 0.125, 0.3099], ["As", 0.375, 0.375, 0.3099], ["As", 0.125, 0.625, 0.3099], ["As", 0.375, 0.875, 0.3099], ["As", 0.625, 0.125, 0.3099], ["As", 0.875, 0.375, 0.3099], ["As", 0.625, 0.625, 0.3099], ["As", 0.875, 0.875, 0.3099], ["In", 0.0, 0.0, 0.2657], ["In", 0.25, 0.25, 0.2657], ["In", 0.0, 0.5, 0.2657], ["In", 0.25, 0.75, 0.2657], ["In", 0.5, 0.0, 0.2657], ["In", 0.75, 0.25, 0.2657], ["In", 0.5, 0.5, 0.2657], ["In", 0.75, 0.75, 0.2657], ["As", 0.125, 0.375, 0.2214], ["As", 0.375, 0.125, 0.2214], ["As", 0.125, 0.875, 0.2214], ["As", 0.375, 0.625, 0.2214], ["As", 0.625, 0.375, 0.2214], ["As", 0.875, 0.125, 0.2214], ["As", 0.625, 0.875, 0.2214], ["As", 0.875, 0.625, 0.2214], ["In", 0.0, 0.25, 0.1771], ["In", 0.25, 0.0, 0.1771], ["In", 0.0, 0.75, 0.1771], ["In", 0.25, 0.5, 0.1771], ["In", 0.5, 0.25, 0.1771], ["In", 0.75, 0.0, 0.1771], ["In", 0.5, 0.75, 0.1771], ["In", 0.75, 0.5, 0.1771], ["As", 0.125, 0.125, 0.1328], ["As", 0.375, 0.375, 0.1328], ["As", 0.125, 0.625, 0.1328], ["As", 0.375, 0.875, 0.1328], ["As", 0.625, 0.125, 0.1328], ["As", 0.875, 0.375, 0.1328], ["As", 0.625, 0.625, 0.1328], ["As", 0.875, 0.875, 0.1328], ["In", 0.995, 0.0057, 0.0865], ["In", 0.2568, 0.2414, 0.0913], ["In", 0.9956, 0.5053, 0.09], ["In", 0.2558, 0.7468, 0.0887], ["In", 0.5121, 0.9909, 0.0913], ["In", 0.7533, 0.2469, 0.0863], ["In", 0.5045, 0.498, 0.0885], ["In", 0.7597, 0.7439, 0.0861], ["As", 0.1288, 0.3754, 0.0529], ["As", 0.3905, 0.1216, 0.0496], ["As", 0.1328, 0.8745, 0.0445], ["As", 0.3758, 0.616, 0.0446], ["As", 0.6389, 0.3902, 0.04], ["As", 0.8815, 0.1361, 0.0403], ["As", 0.6407, 0.8818, 0.0449], ["As", 0.8914, 0.6192, 0.0358], ["In", 0.0011, 0.3094, 0.997], ["In", 0.2771, 0.9895, 0.0063], ["In", 0.0492, 0.7275, 0.9966], ["In", 0.2387, 0.4832, 0.0007], ["In", 0.5091, 0.2515, 0.0071], ["In", 0.784, 0.9833, 0.9954], ["In", 0.5289, 0.729, 0.0105], ["In", 0.7544, 0.5125, 0.9846], ["O", 0.9381, 0.0732, 0.5851], ["O", 0.4113, 0.7958, 0.6912], ["Al", 0.174, 0.342, 0.8058], ["O", 0.3015, 0.3526, 0.9048], ["Al", 0.9607, 0.7331, 0.5724], ["O", 0.8161, 0.9674, 0.6302], ["O", 0.1371, 0.7431, 0.4903], ["O", 0.1773, 0.6308, 0.9759], ["O", 0.3538, 0.5152, 0.9542], ["O", 0.1667, 0.1255, 0.4539], ["O", 0.9119, 0.649, 0.8162], ["Al", 0.5832, 0.4642, 0.6335], ["O", 0.6133, 0.1461, 0.9756], ["O", 0.6805, 0.8012, 0.8876], ["P", 0.9755, 0.4394, 0.753], ["O", 0.4544, 0.4327, 0.536], ["P", 0.9142, 0.9626, 0.6036], ["Al", 0.6188, 0.2135, 0.7792], ["O", 0.9933, 0.1779, 0.9564], ["O", 0.1808, 0.9667, 0.4987], ["O", 0.132, 0.5265, 0.4795], ["Al", 0.427, 0.4103, 0.9267], ["O", 0.46, 0.3305, 0.7158], ["P", 0.7991, 0.6112, 0.6306], ["Al", 0.7444, 0.8678, 0.5475], ["Al", 0.541, 0.77, 0.5806], ["O", 0.0994, 0.6932, 0.7655], ["O", 0.5675, 0.1437, 0.5462], ["Al", 0.5248, 0.8787, 0.7075], ["O", 0.544, 0.661, 0.55], ["Al", 0.1363, 0.5858, 0.6062], ["O", 0.4678, 0.5407, 0.6552], ["O", 0.2355, 0.8489, 0.6333], ["Al", 0.8049, 0.644, 0.7848], ["O", 0.9029, 0.9128, 0.9033], ["P", 0.4046, 0.9202, 0.5286], ["O", 0.0835, 0.977, 0.9265], ["O", 0.6104, 0.3554, 0.6668], ["O", 0.8719, 0.5066, 0.6423], ["O", 0.6909, 0.0898, 0.7917], ["Al", 0.327, 0.4888, 0.6466], ["Al", 0.7591, 0.9209, 0.8996], ["P", 0.4143, 0.8367, 0.9351], ["P", 0.6344, 0.5311, 0.8965], ["Al", 0.402, 0.3325, 0.7628], ["Al", 0.6211, 0.7341, 0.761], ["O", 0.062, 0.4577, 0.7879], ["O", 0.6808, 0.3039, 0.8144], ["O", 0.949, 0.6449, 0.5294], ["O", 0.3861, 0.8921, 0.9739], ["Al", 0.4065, 0.6686, 0.8029], ["O", 0.9158, 0.2382, 0.8839], ["O", 0.5055, 0.8848, 0.551], ["O", 0.0485, 0.3955, 0.7204], ["O", 0.8839, 0.8702, 0.5704], ["P", 0.2061, 0.6742, 0.7439], ["Al", 0.5824, 0.5015, 0.7749], ["Al", 0.6018, 0.4279, 0.541], ["O", 0.6089, 0.3332, 0.5012], ["O", 0.6149, 0.4624, 0.727], ["O", 0.2672, 0.3973, 0.6776], ["O", 0.6224, 0.0455, 0.6064], ["Al", 0.6766, 0.9269, 0.629], ["O", 0.1564, 0.5985, 0.5568], ["O", 0.2319, 0.4359, 0.8389], ["O", 0.2525, 0.346, 0.7608], ["P", 0.6552, 0.139, 0.9341], ["O", 0.3852, 0.1516, 0.8941], ["O", 0.1711, 0.213, 0.9102], ["Al", 0.0907, 0.6231, 0.5149], ["Al", 0.3617, 0.1299, 0.8], ["O", 0.7604, 0.0198, 0.8593], ["Al", 0.1563, 0.3602, 0.9143], ["O", 0.3058, 0.1068, 0.7536], ["Al", 0.3097, 0.2041, 0.9344], ["O", 0.5611, 0.8642, 0.7577], ["O", 0.3456, 0.6057, 0.4816], ["O", 0.9565, 0.2695, 0.541], ["O", 0.3179, 0.8291, 0.5324], ["O", 0.0581, 0.2761, 0.8303], ["O", 0.2874, 0.236, 0.824], ["O", 0.3593, 0.0249, 0.5471], ["O", 0.7094, 0.532, 0.5263], ["Al", 0.5351, 0.2099, 0.5025], ["P", 0.9856, 0.9006, 0.9362], ["O", 0.3932, 0.193, 0.4925], ["P", 0.3436, 1.0, 0.7338], ["O", 0.5044, 0.7589, 0.6269], ["Al", 0.1151, 0.8255, 0.6128], ["Al", 0.3599, 0.2772, 0.8654], ["Al", 0.8747, 0.2311, 0.9331], ["O", 0.8345, 0.652, 0.5902], ["O", 0.2587, 0.4069, 0.5346], ["O", 0.3397, 0.4049, 0.4565], ["O", 0.8868, 0.3565, 0.7652], ["O", 0.7285, 0.7714, 0.5092], ["O", 0.7292, 0.8805, 0.9496], ["O", 0.6713, 0.67, 0.9843], ["O", 0.0864, 0.8252, 0.5613], ["Al", 0.2756, 0.8359, 0.68], ["O", 0.5212, 0.7705, 0.9448], ["O", 0.5966, 0.0443, 0.9135], ["O", 0.6579, 0.2472, 0.9117], ["O", 0.4721, 0.4265, 0.7904], ["O", 0.9045, 0.4397, 0.4995], ["O", 0.2384, 0.1076, 0.9652], ["O", 0.8172, 0.7039, 0.6597], ["O", 0.1363, 0.3851, 0.9634], ["Al", 0.4744, 0.9071, 0.8005], ["O", 0.9242, 0.5515, 0.7483], ["O", 0.0261, 0.7824, 0.9399], ["O", 0.0541, 0.4626, 0.614], ["O", 0.3663, 0.2596, 0.5663], ["P", 0.6639, 0.0967, 0.5684], ["O", 0.0066, 0.0677, 0.4919], ["O", 0.2196, 0.554, 0.7331], ["O", 0.6107, 0.4092, 0.5894], ["Al", 0.6713, 0.7455, 0.9382], ["O", 0.5797, 0.6122, 0.8686], ["O", 0.012, 0.9213, 0.6255], ["Al", 0.6364, 0.6545, 0.5142], ["O", 0.595, 0.9442, 0.8313], ["O", 0.7214, 0.596, 0.9204], ["O", 0.0405, 0.6981, 0.6143], ["O", 0.8573, 0.3504, 0.9636], ["O", 0.9195, 0.3052, 0.62], ["O", 0.4738, 0.2103, 0.7834], ["O", 0.5234, 0.6318, 0.7749], ["O", 0.7212, 0.0085, 0.5427], ["O", 0.4128, 0.2898, 0.9592], ["O", 0.4831, 0.3431, 0.8747], ["Al", 0.2702, 0.6247, 0.937], ["O", 0.6006, 0.1408, 0.4637], ["O", 0.761, 0.7204, 0.7412], ["O", 0.4285, 0.9167, 0.9019], ["O", 0.6761, 0.8298, 0.5902], ["P", 0.2321, 0.556, 0.8524], ["P", 0.6654, 0.0483, 0.8326], ["Al", 0.0362, 0.6098, 0.7999], ["Al", 0.2708, 0.4846, 0.4919], ["Al", 0.6191, 0.3034, 0.864], ["O", 0.6548, 0.8851, 0.6778], ["P", 0.3596, 0.3849, 0.5604], ["O", 0.3044, 0.7024, 0.7703], ["O", 0.3443, 0.6029, 0.8426], ["O", 0.2579, 0.9622, 0.7051], ["O", 0.2168, 0.5549, 0.8968], ["Al", 0.4723, 0.0427, 0.8783], ["O", 0.3276, 0.751, 0.9245], ["O", 0.7481, 0.1872, 0.5767], ["P", 0.9765, 0.326, 0.8596], ["O", 0.3603, 0.9193, 0.7678], ["O", 0.8784, 0.4483, 0.5742], ["O", 0.1785, 0.1558, 0.526], ["O", 0.9417, 0.9343, 0.9765], ["O", 0.4562, 0.0094, 0.7127], ["O", 0.0419, 0.3994, 0.8875], ["Al", 0.8888, 0.21, 0.5811], ["O", 0.6815, 0.5756, 0.634], ["Al", 0.3219, 0.1576, 0.5353], ["O", 0.7233, 0.5159, 0.791], ["Al", 0.1956, 0.419, 0.7186], ["Al", 0.4844, 0.6841, 0.6676], ["O", 0.8209, 0.2505, 0.4896], ["O", 0.4102, 0.0235, 0.8298], ["O", 0.433, 0.9351, 0.4854], ["O", 0.5523, 0.4873, 0.927], ["O", 0.6471, 0.261, 0.7321], ["Al", 0.7222, 0.7533, 0.6937], ["O", 0.8887, 0.3961, 0.8408], ["O", 0.1385, 0.6201, 0.8359], ["O", 0.5878, 0.1394, 0.8504], ["O", 0.6845, 0.4348, 0.8747], ["P", 0.1308, 0.0812, 0.4946], ["P", 0.9367, 0.4274, 0.6123], ["O", 0.2009, 0.7439, 0.7078], ["Al", 0.1778, 0.8436, 0.5239], ["O", 0.4754, 0.7796, 0.8266], ["O", 0.6007, 0.6332, 0.4651], ["P", 0.9249, 0.3106, 0.5007], ["Al", 0.6109, 0.7442, 0.8473], ["O", 0.0147, 0.3002, 0.4703], ["O", 0.6936, 0.7279, 0.807], ["O", 0.2431, 0.5979, 0.6371], ["P", 0.5827, 0.3513, 0.7097], ["O", 0.5893, 0.7058, 0.704], ["Al", 0.7928, 0.3944, 0.8033], ["Al", 0.8513, 0.5338, 0.5356], ["O", 0.7813, 0.1117, 0.9385], ["O", 0.3551, 0.4334, 0.6002], ["Al", 0.1098, 0.1124, 0.9387]]}, "structure_after_r2scan": {"lattice_angstrom": [[12.219, 0.0, 0.0], [0.0, 12.219, 0.0], [0.0, 0.0, 34.496]], "sites_fractional": [["In", 0.9998, 0.0363, 0.4281], ["In", 0.2893, 0.2367, 0.4429], ["In", 0.0145, 0.447, 0.4422], ["In", 0.2618, 0.7188, 0.4577], ["In", 0.5119, 0.0061, 0.4385], ["In", 0.6938, 0.2692, 0.4507], ["In", 0.4592, 0.5201, 0.4459], ["In", 0.7228, 0.719, 0.4447], ["As", 0.1431, 0.351, 0.3939], ["As", 0.3829, 0.1127, 0.3922], ["As", 0.1238, 0.8716, 0.405], ["As", 0.3612, 0.6433, 0.3944], ["As", 0.6023, 0.3957, 0.4008], ["As", 0.8494, 0.1522, 0.3975], ["As", 0.6369, 0.8711, 0.3999], ["As", 0.8828, 0.6086, 0.4075], ["In", 0.9968, 0.2482, 0.3527], ["In", 0.2396, 0.9896, 0.3546], ["In", 0.0011, 0.7493, 0.3579], ["In", 0.2463, 0.4986, 0.3536], ["In", 0.5037, 0.2536, 0.3538], ["In", 0.7564, 0.0047, 0.3537], ["In", 0.5036, 0.7554, 0.3537], ["In", 0.7511, 0.5004, 0.3569], ["As", 0.125, 0.125, 0.3099], ["As", 0.375, 0.375, 0.3099], ["As", 0.125, 0.625, 0.3099], ["As", 0.375, 0.875, 0.3099], ["As", 0.625, 0.125, 0.3099], ["As", 0.875, 0.375, 0.3099], ["As", 0.625, 0.625, 0.3099], ["As", 0.875, 0.875, 0.3099], ["In", 0.0, 0.0, 0.2657], ["In", 0.25, 0.25, 0.2657], ["In", 0.0, 0.5, 0.2657], ["In", 0.25, 0.75, 0.2657], ["In", 0.5, 0.0, 0.2657], ["In", 0.75, 0.25, 0.2657], ["In", 0.5, 0.5, 0.2657], ["In", 0.75, 0.75, 0.2657], ["As", 0.125, 0.375, 0.2214], ["As", 0.375, 0.125, 0.2214], ["As", 0.125, 0.875, 0.2214], ["As", 0.375, 0.625, 0.2214], ["As", 0.625, 0.375, 0.2214], ["As", 0.875, 0.125, 0.2214], ["As", 0.625, 0.875, 0.2214], ["As", 0.875, 0.625, 0.2214], ["In", 0.0, 0.25, 0.1771], ["In", 0.25, 0.0, 0.1771], ["In", 0.0, 0.75, 0.1771], ["In", 0.25, 0.5, 0.1771], ["In", 0.5, 0.25, 0.1771], ["In", 0.75, 0.0, 0.1771], ["In", 0.5, 0.75, 0.1771], ["In", 0.75, 0.5, 0.1771], ["As", 0.125, 0.125, 0.1328], ["As", 0.375, 0.375, 0.1328], ["As", 0.125, 0.625, 0.1328], ["As", 0.375, 0.875, 0.1328], ["As", 0.625, 0.125, 0.1328], ["As", 0.875, 0.375, 0.1328], ["As", 0.625, 0.625, 0.1328], ["As", 0.875, 0.875, 0.1328], ["In", 0.992, 0.0077, 0.0866], ["In", 0.2541, 0.2432, 0.0913], ["In", 0.9948, 0.5061, 0.0888], ["In", 0.2527, 0.7485, 0.0884], ["In", 0.5095, 0.9933, 0.0909], ["In", 0.7507, 0.2477, 0.0859], ["In", 0.5007, 0.5015, 0.0887], ["In", 0.7569, 0.7456, 0.0853], ["As", 0.1229, 0.3702, 0.0515], ["As", 0.3816, 0.1191, 0.0491], ["As", 0.1243, 0.8731, 0.0446], ["As", 0.3667, 0.6125, 0.0442], ["As", 0.6318, 0.3907, 0.041], ["As", 0.8766, 0.1342, 0.0395], ["As", 0.6351, 0.8828, 0.0439], ["As", 0.8829, 0.6176, 0.0347], ["In", 0.9888, 0.3118, 0.9959], ["In", 0.2624, 0.9918, 0.0059], ["In", 0.0401, 0.7273, 0.9962], ["In", 0.2278, 0.4813, 0.9992], ["In", 0.4939, 0.2576, 0.0088], ["In", 0.7773, 0.9816, 0.9937], ["In", 0.5175, 0.7292, 0.012], ["In", 0.7407, 0.5072, 0.9844], ["O", 0.9201, 0.0602, 0.5885], ["O", 0.3902, 0.7816, 0.6925], ["Al", 0.1541, 0.325, 0.8069], ["O", 0.2864, 0.3507, 0.906], ["Al", 0.9448, 0.7182, 0.5754], ["O", 0.7992, 0.9511, 0.6334], ["O", 0.1183, 0.7285, 0.4919], ["O", 0.1684, 0.631, 0.9761], ["O", 0.3394, 0.5155, 0.9516], ["O", 0.1597, 0.115, 0.4543], ["O", 0.889, 0.6366, 0.8154], ["Al", 0.5693, 0.4505, 0.6363], ["O", 0.6078, 0.1662, 0.9777], ["O", 0.662, 0.7918, 0.889], ["P", 0.9635, 0.4146, 0.7532], ["O", 0.4447, 0.4089, 0.5388], ["P", 0.8978, 0.9492, 0.6069], ["Al", 0.5983, 0.1992, 0.782], ["O", 0.9747, 0.1759, 0.9574], ["O", 0.1552, 0.9565, 0.4995], ["O", 0.1221, 0.5107, 0.4835], ["Al", 0.4127, 0.4066, 0.9274], ["O", 0.4419, 0.3145, 0.7177], ["P", 0.7833, 0.5992, 0.6346], ["Al", 0.7307, 0.8545, 0.5506], ["Al", 0.5241, 0.7526, 0.5825], ["O", 0.0784, 0.6892, 0.766], ["O", 0.5525, 0.1294, 0.5476], ["Al", 0.5016, 0.8653, 0.7093], ["O", 0.5323, 0.6446, 0.5516], ["Al", 0.1219, 0.5737, 0.6093], ["O", 0.4526, 0.5249, 0.6583], ["O", 0.2214, 0.8408, 0.6341], ["Al", 0.7709, 0.6393, 0.7909], ["O", 0.8936, 0.8975, 0.9021], ["P", 0.3911, 0.9042, 0.5253], ["O", 0.0682, 0.9802, 0.9239], ["O", 0.5945, 0.3407, 0.6694], ["O", 0.8553, 0.4929, 0.6452], ["O", 0.6707, 0.0763, 0.7947], ["Al", 0.3134, 0.4729, 0.6482], ["Al", 0.7508, 0.904, 0.8995], ["P", 0.3976, 0.8311, 0.9353], ["P", 0.6166, 0.5277, 0.8989], ["Al", 0.3828, 0.3161, 0.7644], ["Al", 0.5927, 0.7211, 0.7629], ["O", 0.0461, 0.4274, 0.7886], ["O", 0.6609, 0.2926, 0.8164], ["O", 0.934, 0.6317, 0.5321], ["O", 0.3617, 0.8853, 0.9732], ["Al", 0.379, 0.6587, 0.8031], ["O", 0.8962, 0.2276, 0.8852], ["O", 0.477, 0.8624, 0.553], ["O", 0.0328, 0.3653, 0.7206], ["O", 0.8689, 0.8568, 0.5736], ["P", 0.1802, 0.6601, 0.7431], ["Al", 0.5589, 0.4881, 0.777], ["Al", 0.5917, 0.4146, 0.544], ["O", 0.6028, 0.3211, 0.5039], ["O", 0.5936, 0.4492, 0.7294], ["O", 0.2528, 0.3829, 0.6792], ["O", 0.6073, 0.0341, 0.6085], ["Al", 0.6588, 0.9145, 0.6315], ["O", 0.1396, 0.5858, 0.56], ["O", 0.2099, 0.4192, 0.8413], ["O", 0.2355, 0.332, 0.762], ["P", 0.6391, 0.1414, 0.936], ["O", 0.3634, 0.151, 0.8954], ["O", 0.1512, 0.2178, 0.9111], ["Al", 0.0766, 0.6089, 0.5175], ["Al", 0.3396, 0.1162, 0.802], ["O", 0.7372, 0.0056, 0.862], ["Al", 0.139, 0.3667, 0.9128], ["O", 0.2819, 0.0926, 0.7558], ["Al", 0.2892, 0.2084, 0.9354], ["O", 0.5342, 0.8514, 0.7597], ["O", 0.3395, 0.5903, 0.4865], ["O", 0.9418, 0.2566, 0.5429], ["O", 0.3003, 0.8144, 0.5199], ["O", 0.0398, 0.2579, 0.8324], ["O", 0.2689, 0.2255, 0.8254], ["O", 0.3383, 0.0049, 0.5439], ["O", 0.6974, 0.5187, 0.5285], ["Al", 0.5259, 0.199, 0.504], ["P", 0.9789, 0.8958, 0.9345], ["O", 0.3839, 0.1817, 0.4941], ["P", 0.3186, 0.9847, 0.7364], ["O", 0.4863, 0.7402, 0.6285], ["Al", 0.1, 0.8148, 0.6148], ["Al", 0.3418, 0.2758, 0.8657], ["Al", 0.855, 0.2271, 0.9341], ["O", 0.8193, 0.6429, 0.5949], ["O", 0.2479, 0.3927, 0.5373], ["O", 0.3318, 0.3947, 0.4584], ["O", 0.8631, 0.3441, 0.7635], ["O", 0.7172, 0.7593, 0.5121], ["O", 0.7193, 0.8731, 0.9495], ["O", 0.6574, 0.6657, 0.9856], ["O", 0.0723, 0.8142, 0.5635], ["Al", 0.2556, 0.8224, 0.6812], ["O", 0.505, 0.7679, 0.947], ["O", 0.5665, 0.0518, 0.9199], ["O", 0.6524, 0.2436, 0.9102], ["O", 0.4523, 0.4089, 0.7927], ["O", 0.8894, 0.4253, 0.5007], ["O", 0.2181, 0.111, 0.9661], ["O", 0.8003, 0.6886, 0.6652], ["O", 0.1155, 0.3937, 0.9618], ["Al", 0.4491, 0.8963, 0.8031], ["O", 0.929, 0.5335, 0.7489], ["O", 0.0296, 0.7819, 0.9388], ["O", 0.0399, 0.4512, 0.6188], ["O", 0.3493, 0.2405, 0.5689], ["P", 0.6493, 0.084, 0.5703], ["O", 0.9919, 0.0685, 0.4902], ["O", 0.1825, 0.538, 0.734], ["O", 0.6014, 0.3972, 0.5924], ["Al", 0.6548, 0.7403, 0.9397], ["O", 0.5516, 0.6094, 0.8742], ["O", 0.9966, 0.909, 0.6285], ["Al", 0.6261, 0.6418, 0.5162], ["O", 0.576, 0.9246, 0.8318], ["O", 0.7059, 0.5921, 0.9216], ["O", 0.0271, 0.687, 0.617], ["O", 0.8399, 0.3486, 0.964], ["O", 0.9032, 0.294, 0.6219], ["O", 0.4534, 0.1939, 0.7849], ["O", 0.4975, 0.6173, 0.7771], ["O", 0.7059, 0.9945, 0.5452], ["O", 0.3939, 0.2906, 0.9613], ["O", 0.4673, 0.3382, 0.8761], ["Al", 0.2521, 0.6213, 0.9348], ["O", 0.5925, 0.1348, 0.4644], ["O", 0.7353, 0.7078, 0.7453], ["O", 0.4168, 0.9113, 0.9024], ["O", 0.6561, 0.8189, 0.5921], ["P", 0.2022, 0.5422, 0.8515], ["P", 0.6422, 0.0313, 0.8348], ["Al", 0.0066, 0.5931, 0.7941], ["Al", 0.2613, 0.4708, 0.4947], ["Al", 0.6044, 0.3055, 0.8655], ["O", 0.6333, 0.8714, 0.6801], ["P", 0.3478, 0.3658, 0.5629], ["O", 0.2832, 0.684, 0.7675], ["O", 0.313, 0.5929, 0.8419], ["O", 0.2325, 0.945, 0.7082], ["O", 0.1877, 0.5464, 0.8964], ["Al", 0.4513, 0.0426, 0.8811], ["O", 0.3148, 0.7446, 0.922], ["O", 0.7329, 0.1752, 0.578], ["P", 0.9571, 0.3128, 0.8599], ["O", 0.3342, 0.9055, 0.7708], ["O", 0.8704, 0.4408, 0.5764], ["O", 0.166, 0.1457, 0.5263], ["O", 0.9327, 0.9262, 0.9749], ["O", 0.43, 0.9942, 0.7148], ["O", 0.0188, 0.3922, 0.8867], ["Al", 0.8738, 0.1977, 0.5831], ["O", 0.6654, 0.5635, 0.6378], ["Al", 0.3091, 0.1425, 0.5357], ["O", 0.7006, 0.5049, 0.7926], ["Al", 0.1778, 0.4006, 0.7193], ["Al", 0.4641, 0.6689, 0.6696], ["O", 0.8148, 0.2342, 0.489], ["O", 0.3896, 0.0124, 0.8322], ["O", 0.4377, 0.9242, 0.4849], ["O", 0.5433, 0.4746, 0.9305], ["O", 0.6288, 0.2483, 0.7353], ["Al", 0.7008, 0.7398, 0.6972], ["O", 0.8683, 0.3787, 0.8396], ["O", 0.1064, 0.5963, 0.8329], ["O", 0.5643, 0.1202, 0.8526], ["O", 0.6667, 0.4371, 0.8743], ["P", 0.1158, 0.0745, 0.4945], ["P", 0.9226, 0.4162, 0.6151], ["O", 0.1779, 0.7258, 0.7059], ["Al", 0.1551, 0.8337, 0.524], ["O", 0.4457, 0.768, 0.8284], ["O", 0.5932, 0.6236, 0.4667], ["P", 0.9153, 0.2973, 0.502], ["Al", 0.5804, 0.7408, 0.8507], ["O", 0.0095, 0.2922, 0.4731], ["O", 0.6611, 0.7171, 0.8105], ["O", 0.2327, 0.584, 0.6385], ["P", 0.5643, 0.3371, 0.7121], ["O", 0.5667, 0.6933, 0.7068], ["Al", 0.773, 0.3825, 0.8024], ["Al", 0.8392, 0.5185, 0.5364], ["O", 0.7637, 0.105, 0.9402], ["O", 0.3459, 0.4154, 0.6026], ["Al", 0.0915, 0.1145, 0.9382]]}, "definitions": "The barrier for holes is the channel's valence edge less the insulator's, and that for electrons is the insulator's conduction edge less the channel's. By our own rule, the glass's valence edge passes over one filled level for every 20 anions, which in oxides usually puts it 0.2 to 0.7 eV under the highest, and with nitrogen can put it further. Its conduction edge passes over up to as many empty levels that are spread over fewer than ten atoms.", "run_times": ["r²SCAN and HSE06 on the channel's crystal in our DFT code (8 atoms): 52 s on 16 vCPUs (AMD EPYC).", "melt, quench and vibrations of the glass with PET-MAD, 6 runs (112 atoms): 2,508 to 2,716 s each on 4 vCPUs (AMD EPYC).", "r²SCAN relaxation of the glass in our DFT code, 6 runs (112 atoms): 93 to 296 s each on 16 vCPUs (AMD EPYC, Intel Xeon).", "levels of the glass in our DFT code, once with HSE06 and twice with dielectric-dependent PBE0, 6 runs (112 atoms): 156 to 320 s each on 16 vCPUs (AMD EPYC).", "melt and quench of the insulator on the channel with PET-MAD, 10 runs (279 atoms): 1,210 to 2,333 s each on 16 vCPUs (AMD EPYC).", "r²SCAN relaxation of the stack in our DFT code, 10 runs (279 atoms): 258 to 650 s each on 16 vCPUs (AMD EPYC, Intel Xeon)."]}